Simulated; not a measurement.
{"formula": "MgGeTe2", "space_group": "R-3m", "property": "orbital make-up of the electronic states", "method": {"name": "r²SCAN+rVV10, with Löwdin's projections of the states", "program": "our DFT code", "known_error": "In our tests on 61 crystals, our DFT code and VASP agreed within 0.05 eV on a centre and 1 point on a share nine times in ten, but another choice of orbitals often changes a share by 10 to 60% of itself, and typically moves a centre by 0.1 eV, or by 0.3 for an early metal's d and 0.7 for a metal's p."}, "notes": ["Our DFT code projects the states on free atoms' orbitals, made orthogonal by Löwdin's method, and our own script averages over energy, so counts and shares are approximate.", "A shell's centre is the mean energy of the middle 80% of its filled states, over all its element's atoms, and its marks are the means around their 10% and 90% points. Its count includes its share of the bonds, so a formally empty shell has one too.", "Energies are from the valence-band top, and states are counted down to −17 eV. A shell may have gaps between its marks, so its centre is a mean and needn't be a level. Weight in a distant band can pull a mark far out, and the centre too.", "The shares of the highest filled and the lowest empty state are means over any states that are degenerate with them. Those within 0.3 eV can differ, since a flatter band nearby can outweigh that state.", "These states are calculated without spin–orbit coupling, which would split Te 5p."], "caution": "Some of these results are doubtful; see the notes after them.", "structure": {"cell": {"a": 4.226, "c": 20.531}, "sites": [["Mg", "3a", 0, 0, 0], ["Ge", "3b", 0, 0, 0.5], ["Te", "6c", 0, 0, 0.2508]], "relaxed_in": "r²SCAN+rVV10", "starting_structure": "a calculated one from the Alexandria database"}, "values": {"filled_shells": {"Ge 4s": {"electrons_per_atom": 1.9, "centre_eV": -7.31, "lower_mark_eV": -11.1, "upper_mark_eV": -1.2}, "Ge 4p": {"electrons_per_atom": 2.0, "centre_eV": null, "lower_mark_eV": null, "upper_mark_eV": -1.9}, "Te 5s": {"electrons_per_atom": 1.8, "centre_eV": -11.34, "lower_mark_eV": -12.3, "upper_mark_eV": -8.0}, "Te 5p": {"electrons_per_atom": 4.7, "centre_eV": -2.8, "lower_mark_eV": -5.6, "upper_mark_eV": -1.0}}, "shares_within_0.3_eV_of_the_valence_band_top_percent": {"Te 5p": 72, "Ge 4s": 21, "Ge 4p": 3, "Te 5s": 1, "the rest": 4}, "shares_within_0.3_eV_of_the_conduction_band_bottom_percent": {"Ge 4p": 50, "Te 5p": 6, "Te 5s": 5, "the rest": 40}, "shares_of_the_highest_filled_state_percent": {"Te 5p": 69, "Ge 4s": 25, "Te 5s": 1, "the rest": 5}, "shares_of_the_lowest_empty_state_percent": {"Ge 4p": 51, "Te 5s": 5, "Te 5p": 1, "the rest": 43}}, "ground_state": {"method": "r²SCAN+rVV10", "program": "our DFT code", "energy_above_hull_meV_per_atom": 80, "magnetic_order": "none"}, "notes_on_the_results": {"notes": ["Part of Ge 4p lies far down, among the s bands, which pull its lower mark down to −11.2 eV, and can pull its centre too, which comes out at −4.33 eV, so neither is given as a value.", "The rest of the states lies in shells that aren't named, such as most elements' outer s, or in no orbital, as between the atoms. At the conduction-band bottom it is so large that the named shells are a poor description. Most metals' empty p shells aren't projected on, so their neighbours' counts and shares take in part of that weight.", "The remaining notes are on the crystal's structure and ground state.", "In r²SCAN+rVV10, a gap as narrow as this crystal's is often half the real one, or less."]}, "run_times": {"this_property": ["Our DFT code, r²SCAN+rVV10 single point with density of states (4 atoms, 8×8×8 k-mesh, 15×15×15 k-mesh for the density of states): 14 s on 16 vCPUs (AMD EPYC)."]}}